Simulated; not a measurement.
{"material": "amorphous SiO₂/largely crystalline HfO₂ with an oxide layer of 50% La and 50% Y", "family": "dipole layers between amorphous silica and largely crystalline hafnia", "design": {"dopant": "Y", "codopant": "La", "share": 50}, "added_cations_1e14_per_cm2": {"La": 3.63, "Y": 3.63}, "method": "Learned potentials made this structure. NEP89 quenched the two films, and PET-MAD relaxed them, and then, with every mass set to 25 u, melted the middle of the stack at 5000 K, held it at 3200 K for 4.5 ps, cooled it to 1400 K in 9 ps and then to 100 K, and relaxed it. r²SCAN at 500 eV (PAW, Γ point, dipole correction) then relaxed it for up to 12 steps, towards 0.12 eV/Å. Atoms tagged 0 stayed where the potentials put them, and those tagged 2 moved as one body. The undoped stacks' and crystalline oxides' values were calculated beforehand in the DFT code, with the same PAW files. A threshold shift is the vacuum step of a blank, which is the same stack with a layer of HfO₂, less this stack's.", "check_against_measurements": "This method missed its check: for six elements, differences between mean shifts were 0.32 V off, where 0.25 was allowed and predicting no change gives 0.44. That supports a large change's direction, and not its size. The other quantities are unchecked. Measured with Y alone, in other stacks: −0.14 V for 0.1 nm of its oxide, and −0.22 V for 0.7 nm (Zheng et al., IEEE Transactions on Electron Devices, 2022).", "limits": "There is no silicon channel, gate metal or fixed charge, and the layer was put at the interface by hand. The potentials have no explicit long-range electrostatics. PET-MAD's energies favour large dipoles more than r²SCAN's do, so it probably exaggerates differences between layers. The slab's free faces can set its gap. The melt's height is fixed by an assumed volume for each oxide, which the added thickness mostly repeats.", "note": "This is one small glass. Its step scatters from glass to glass by 0.6 to 1.2 V, depending on the layer, so only the mean of many is a prediction. A state's shares are as the DFT code divides it among the atoms, and another division would give other shares.", "zero_of_the_shifts": "The blank only adds HfO₂ to HfO₂, which should shift nothing, yet its vacuum step lies 0.26 ± 0.05 V from that of the stack with no layer, for an unknown cause. So the zero of these shifts is unsure by about that much, and those from the blank were mostly more negative than the measured ones.", "threshold_shift_of_all_cells_V": {"mean": -0.47, "standard_error": 0.073, "cells": 127, "mean_from_the_stack_with_no_layer": -0.209}, "r2SCAN": {"vacuum_step_hafnia_less_silica_eV": -0.669, "slab_gap_eV": 3.965, "highest_filled_state_shares": {"O": 0.95, "Si": 0.0, "Hf": 0.05, "La": 0.0, "Y": 0.0}, "lowest_empty_state_shares": {"O": 0.4, "Si": 0.01, "Hf": 0.43, "La": 0.15, "Y": 0.01}, "threshold_shift_V": -0.347, "largest_force_left_eV_per_angstrom": 0.082, "dopants": {"La": {"effective_coordination_number": 5.41, "oxygen_bond_angstrom": 2.448, "share_of_its_oxygens_on_Si": 0.4, "share_of_its_oxygens_on_Hf": 0.7}, "Y": {"effective_coordination_number": 4.76, "oxygen_bond_angstrom": 2.24, "share_of_its_oxygens_on_Si": 0.33, "share_of_its_oxygens_on_Hf": 0.67}}, "Si_O_Si_bridges": 42, "oxygens_on_one_Si": 12, "O_O_bonds": 0}, "structure_from_the_learned_potentials": {"cell_angstrom": [10.5, 10.5, 30.0], "elements": "O Si O O O Si Si Si Si O O Si O O O O Si O O O O O O Si O Si O O O O O Si O O O O Si O O Si O O Si O Si Si O O O Si Si Si Si O Si Si O Si O O O Si Si O O O O O O O O O O Hf O O O Hf Hf Hf O O O Hf O O O O Hf Hf Hf Hf O Hf Hf O O O O O Hf Hf O O O Hf Hf Hf O O O O O O O Hf O O O O O O O Hf O O Hf Hf Hf O O Hf O O O O Hf O O O O O O Hf La O Y O La O O O O Y La O O O O O Y La O Y", "tags": "10011101111111000001100011010111011110101011100001010001110100000111000122221112212121111111212211222121222122221112111221121212211122112211221211111111111111111111", "positions_angstrom": [[2.296, 2.507, 10.326], [4.524, 10.298, 6.085], [1.972, 4.996, 6.631], [3.17, 0.069, 9.902], [4.378, 5.869, 13.623], [3.32, 6.018, 12.366], [3.104, 3.962, 7.201], [8.514, 6.014, 11.711], [5.288, 2.11, 11.771], [0.698, 8.585, 10.695], [9.612, 6.528, 10.648], [0.413, 9.553, 12.009], [0.352, 3.16, 13.513], [7.433, 2.899, 10.328], [4.598, 0.019, 7.723], [3.506, 0.895, 5.421], [0.924, 6.164, 7.096], [7.426, 4.479, 6.478], [9.435, 8.549, 8.795], [7.946, 7.114, 12.705], [4.79, 2.978, 10.484], [1.912, 10.171, 7.026], [0.801, 6.593, 8.665], [9.848, 1.529, 6.429], [10.164, 4.285, 15.745], [6.566, 2.516, 14.204], [3.828, 8.836, 5.86], [9.271, 2.074, 11.741], [4.62, 3.964, 6.534], [5.891, 1.061, 14.204], [3.074, 4.692, 11.437], [10.433, 7.562, 9.685], [3.237, 8.404, 8.379], [5.804, 3.189, 12.903], [6.512, 3.322, 15.587], [0.635, 6.906, 15.284], [2.63, 1.062, 11.016], [7.57, 10.186, 7.678], [8.236, 2.482, 13.993], [2.565, 8.672, 6.905], [9.384, 9.903, 12.289], [9.697, 3.078, 6.836], [9.353, 3.132, 12.944], [6.588, 1.04, 11.592], [0.902, 3.431, 15.035], [2.15, 1.126, 6.304], [9.974, 0.565, 7.742], [9.91, 5.659, 6.712], [6.497, 2.114, 7.065], [3.359, 3.758, 10.159], [7.138, 0.727, 6.494], [8.019, 1.522, 10.876], [8.919, 4.444, 7.184], [8.658, 4.427, 8.802], [4.135, 9.626, 9.008], [7.324, 4.328, 9.668], [5.38, 9.108, 9.872], [1.576, 7.56, 14.151], [6.092, 4.233, 8.68], [1.408, 0.383, 11.825], [2.488, 2.455, 7.2], [8.942, 10.105, 8.56], [6.124, 3.7, 7.137], [1.508, 7.546, 6.422], [8.492, 1.073, 5.65], [7.201, 5.57, 10.736], [8.559, 0.375, 9.924], [8.947, 4.674, 12.556], [3.309, 4.565, 8.666], [6.03, 0.002, 5.549], [0.724, 1.404, 5.572], [3.903, 7.107, 11.361], [3.582, 2.786, 22.761], [5.332, 3.903, 23.042], [0.086, 5.313, 22.56], [5.326, 5.274, 24.511], [0.235, 5.308, 18.92], [5.588, 0.113, 17.486], [6.964, 8.412, 20.255], [7.085, 1.32, 24.151], [7.083, 0.063, 22.57], [9.159, 1.483, 20.195], [1.831, 0.024, 24.523], [3.7, 3.506, 20.073], [7.08, 8.037, 22.752], [8.75, 9.271, 20.964], [4.885, 9.131, 16.131], [4.011, 1.606, 19.951], [5.044, 7.344, 14.893], [8.643, 9.323, 17.14], [3.503, 10.27, 20.388], [1.001, 1.057, 17.37], [3.571, 5.314, 22.56], [7.314, 2.273, 20.356], [8.836, 3.902, 23.045], [8.829, 5.276, 24.512], [0.042, 2.78, 17.891], [5.609, 3.792, 20.858], [8.838, 0.024, 24.522], [5.333, 0.025, 24.525], [5.33, 9.155, 23.052], [7.163, 5.296, 20.368], [3.579, 0.062, 22.568], [1.591, 7.436, 18.109], [0.085, 2.787, 22.762], [3.576, 6.565, 24.146], [1.833, 3.904, 23.048], [10.436, 10.367, 20.421], [0.084, 0.064, 22.564], [0.079, 8.038, 22.755], [5.336, 2.467, 24.571], [1.825, 7.717, 24.575], [8.64, 3.884, 21.002], [5.298, 9.396, 20.923], [1.39, 1.951, 15.554], [3.584, 1.317, 24.151], [5.9, 6.739, 20.06], [8.49, 6.795, 20.15], [8.634, 8.604, 15.285], [1.835, 2.466, 24.579], [5.33, 7.714, 24.573], [2.938, 8.206, 14.817], [1.752, 9.356, 20.909], [7.078, 6.567, 24.141], [3.994, 9.515, 18.573], [7.075, 5.313, 22.556], [10.152, 7.182, 19.031], [8.831, 9.155, 23.048], [0.085, 1.316, 24.152], [7.399, 3.81, 18.907], [2.26, 4.289, 15.312], [3.059, 8.386, 17.135], [7.087, 2.788, 22.758], [8.826, 7.717, 24.572], [9.724, 0.511, 16.807], [1.962, 3.71, 20.913], [1.828, 9.155, 23.049], [3.578, 8.038, 22.761], [5.661, 8.604, 13.404], [3.788, 6.505, 16.559], [1.829, 5.275, 24.522], [8.834, 2.467, 24.578], [7.277, 0.236, 16.373], [0.079, 6.569, 24.145], [3.526, 0.304, 14.753], [0.962, 8.844, 13.368], [1.462, 5.468, 17.076], [10.089, 9.272, 18.734], [4.472, 4.234, 16.251], [6.639, 1.288, 18.823], [3.315, 4.176, 18.27], [9.139, 7.184, 17.378], [1.352, 0.962, 19.394], [0.066, 3.378, 19.973], [8.38, 2.511, 17.016], [1.888, 6.429, 13.018], [7.036, 9.051, 18.393], [6.596, 6.331, 15.507], [2.12, 10.052, 16.556], [3.886, 1.283, 12.154], [8.798, 6.467, 15.255], [7.623, 9.908, 13.77], [4.42, 1.433, 16.578], [5.844, 7.727, 11.389]]}, "structure_after_r2SCAN": {"cell_angstrom": [10.5, 10.5, 30.0], "elements": "O Si O O O Si Si Si Si O O Si O O O O Si O O O O O O Si O Si O O O O O Si O O O O Si O O Si O O Si O Si Si O O O Si Si Si Si O Si Si O Si O O O Si Si O O O O O O O O O O Hf O O O Hf Hf Hf O O O Hf O O O O Hf Hf Hf Hf O Hf Hf O O O O O Hf Hf O O O Hf Hf Hf O O O O O O O Hf O O O O O O O Hf O O Hf Hf Hf O O Hf O O O O Hf O O O O O O Hf La O Y O La O O O O Y La O O O O O Y La O Y", "tags": "10011101111111000001100011010111011110101011100001010001110100000111000122221112212121111111212211222121222122221112111221121212211122112211221211111111111111111111", "positions_angstrom": [[2.266, 2.487, 10.299], [4.524, 10.298, 6.085], [1.972, 4.996, 6.631], [3.148, 0.062, 9.879], [4.354, 5.816, 13.625], [3.332, 5.967, 12.345], [3.104, 3.962, 7.201], [8.536, 5.967, 11.708], [5.27, 2.074, 11.73], [0.706, 8.577, 10.68], [9.603, 6.528, 10.637], [0.397, 9.538, 11.992], [0.375, 3.072, 13.429], [7.417, 2.86, 10.285], [4.598, 0.019, 7.723], [3.506, 0.895, 5.421], [0.924, 6.164, 7.096], [7.426, 4.479, 6.478], [9.435, 8.549, 8.795], [7.989, 7.031, 12.751], [4.77, 2.913, 10.424], [1.912, 10.171, 7.026], [0.801, 6.593, 8.665], [9.848, 1.529, 6.429], [10.121, 4.198, 15.634], [6.555, 2.498, 14.131], [3.828, 8.836, 5.86], [9.274, 2.037, 11.671], [4.62, 3.964, 6.534], [5.864, 1.051, 14.138], [3.094, 4.63, 11.44], [10.43, 7.56, 9.683], [3.237, 8.404, 8.379], [5.799, 3.177, 12.832], [6.504, 3.317, 15.504], [0.604, 6.835, 15.2], [2.606, 1.048, 10.997], [7.57, 10.186, 7.678], [8.222, 2.422, 13.914], [2.565, 8.672, 6.905], [9.364, 9.878, 12.248], [9.697, 3.078, 6.836], [9.369, 3.072, 12.888], [6.567, 1.004, 11.552], [0.884, 3.36, 14.96], [2.15, 1.126, 6.304], [9.974, 0.565, 7.742], [9.91, 5.659, 6.712], [6.497, 2.114, 7.065], [3.349, 3.723, 10.141], [7.138, 0.727, 6.494], [7.997, 1.489, 10.85], [8.919, 4.444, 7.184], [8.658, 4.427, 8.802], [4.135, 9.626, 9.008], [7.325, 4.304, 9.664], [5.373, 9.106, 9.872], [1.553, 7.518, 14.093], [6.092, 4.233, 8.68], [1.393, 0.364, 11.811], [2.488, 2.455, 7.2], [8.942, 10.105, 8.56], [6.124, 3.7, 7.137], [1.508, 7.546, 6.422], [8.492, 1.073, 5.65], [7.214, 5.532, 10.745], [8.546, 0.34, 9.917], [8.986, 4.612, 12.502], [3.309, 4.565, 8.666], [6.03, 0.002, 5.549], [0.724, 1.404, 5.572], [3.955, 7.031, 11.331], [3.509, 2.784, 22.67], [5.259, 3.9, 22.951], [0.012, 5.31, 22.469], [5.252, 5.271, 24.42], [0.175, 5.264, 18.86], [5.538, 0.075, 17.424], [6.893, 8.372, 20.182], [7.012, 1.317, 24.06], [7.009, 0.061, 22.478], [9.076, 1.451, 20.07], [1.758, 0.021, 24.432], [3.622, 3.483, 20.008], [7.006, 8.034, 22.661], [8.684, 9.244, 20.877], [4.843, 9.099, 16.064], [3.918, 1.585, 19.875], [5.03, 7.322, 14.863], [8.603, 9.278, 17.083], [3.431, 10.242, 20.308], [0.961, 1.013, 17.291], [3.497, 5.311, 22.469], [7.24, 2.251, 20.282], [8.762, 3.899, 22.954], [8.755, 5.274, 24.421], [0.038, 2.764, 17.79], [5.544, 3.764, 20.766], [8.764, 0.022, 24.43], [5.259, 0.022, 24.434], [5.256, 9.152, 22.961], [7.097, 5.266, 20.258], [3.506, 0.06, 22.477], [1.533, 7.375, 18.024], [0.011, 2.784, 22.671], [3.502, 6.562, 24.054], [1.759, 3.902, 22.957], [10.361, 10.34, 20.334], [0.01, 0.062, 22.473], [0.005, 8.036, 22.664], [5.263, 2.464, 24.48], [1.751, 7.714, 24.484], [8.564, 3.856, 20.911], [5.23, 9.37, 20.843], [1.362, 1.878, 15.475], [3.51, 1.315, 24.06], [5.831, 6.706, 19.959], [8.42, 6.766, 20.077], [8.618, 8.568, 15.234], [1.762, 2.464, 24.488], [5.257, 7.712, 24.482], [2.913, 8.16, 14.76], [1.681, 9.331, 20.825], [7.004, 6.565, 24.05], [3.946, 9.478, 18.504], [7.002, 5.31, 22.465], [10.097, 7.135, 18.962], [8.757, 9.152, 22.957], [0.011, 1.313, 24.061], [7.351, 3.774, 18.802], [2.229, 4.228, 15.251], [3.013, 8.332, 17.09], [7.013, 2.785, 22.667], [8.752, 7.714, 24.481], [9.679, 0.473, 16.75], [1.882, 3.688, 20.832], [1.755, 9.152, 22.958], [3.504, 8.035, 22.67], [5.673, 8.556, 13.364], [3.769, 6.473, 16.506], [1.756, 5.272, 24.431], [8.76, 2.465, 24.487], [7.235, 0.187, 16.312], [0.005, 6.566, 24.054], [3.477, 0.239, 14.692], [0.939, 8.824, 13.344], [1.404, 5.393, 17.025], [10.047, 9.219, 18.662], [4.45, 4.228, 16.181], [6.547, 1.269, 18.76], [3.236, 4.128, 18.2], [9.094, 7.123, 17.309], [1.277, 0.937, 19.324], [-0.001, 3.332, 19.887], [8.348, 2.482, 16.957], [1.888, 6.422, 12.934], [6.985, 9.02, 18.331], [6.564, 6.308, 15.484], [2.065, 9.986, 16.509], [3.861, 1.264, 12.129], [8.76, 6.433, 15.168], [7.606, 9.893, 13.751], [4.367, 1.383, 16.497], [5.869, 7.693, 11.356]]}, "run_times": ["melt and quench of 2 cells with the learned potential PET-MAD, 64 runs (164 atoms): 2,555 to 6,030 s each on 4 vCPUs (AMD EPYC, Intel Xeon).", "r²SCAN relaxation, 128 runs (164 atoms): 91 to 1,056 s each on 16 vCPUs (AMD EPYC, Intel Xeon).", "HSE06 single point, 4 runs (164 atoms): 394 to 1,043 s each on 16 vCPUs (AMD EPYC, Intel Xeon)."]}